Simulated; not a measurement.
{"formula": "Sc4Rh2PtIn", "space_group": "R-3m", "property": "plasma frequency and Fermi velocity", "method": {"name": "r²SCAN", "program": "The DFT code and BoltzTraP2 26.3.1", "known_error": "In our tests on 28 metals, its plasma frequencies missed the measured ones by 13% in the median and were mostly too high, most of all in the magnets Fe and FeSn, at 1.7 and 2.6 times the measured."}, "notes": ["BoltzTraP2 interpolated the bands from 1030 irreducible k-points. The sums over the Fermi surface are at 300 K, without spin–orbit coupling. The plasma frequency is Drude's, unscreened. All electrons are taken to have one mean free path λ, which isn't calculated. Correlations that make electrons heavier are left out."], "values": {"plasma_frequency_eV": 4.8, "rms_fermi_velocity_1e5_m_per_s": 5.55, "resistivity_times_mean_free_path_1e-16_ohm_m2": 12.5, "lowest_plasma_frequency_eV": 4.75, "highest_plasma_frequency_eV": 4.83, "resistivity_times_mean_free_path_along_best_axis_1e-16_ohm_m2": 12.4, "resistivity_times_mean_free_path_along_worst_axis_1e-16_ohm_m2": 12.7}, "structure": {"cell": {"a": 4.678, "c": 23.105}, "sites": [["Sc", "6c", 0, 0, 0.1187], ["Sc", "6c", 0, 0, 0.3704], ["Rh", "6c", 0, 0, 0.2493], ["Pt", "3a", 0, 0, 0], ["In", "3b", 0, 0, 0.5]], "relaxed_in": "r²SCAN", "starting_structure": "a calculated one from the Alexandria database"}, "ground_state": {"method": "r²SCAN", "program": "dft", "energy_above_hull_meV_per_atom": 93, "magnetic_order": "none"}, "notes_on_the_results": {"notes": ["The plasma frequency is 4.83 eV in the ab plane and 4.75 along c, with a root mean square of 4.80. On their own k-mesh, these sums have 0.52 states per eV and atom at the Fermi level.", "The resistivity times λ is 12.4 × 10⁻¹⁶ Ω m² in the ab plane and 12.7 along c, with a harmonic mean of 12.5."]}, "run_times": {"this_property": ["r²SCAN single point with band energies, 2 runs (8 atoms, 338 k-points): 13 s (bands at 58 k-points) and 16 s (bands at 144 k-points) on 4 vCPUs (Intel Xeon).", "r²SCAN single point with band energies, 5 runs (8 atoms, 338 k-points): from 8 s (bands at 320 k-points) to 17 s (bands at 1,030 k-points) on 16 vCPUs, summing to 70 s.", "BoltzTraP2, band interpolation and Boltzmann transport, 4 runs (8 atoms, 5 bands): from 6 s (58 irreducible k-points) to 12 s (1,030 irreducible k-points) on 4 vCPUs (AMD EPYC), summing to 31 s.", "Together these used 23 vCPU-minutes."]}}